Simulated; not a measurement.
{"formula": "Cd2ZnSe3", "space_group": "Imm2", "property": "surface energy and band edges", "of": {"face": "(1 0 0)", "termination": "Cd2ZnSe3, with Cd2ZnSe3 at 2.09 Å beneath it as cut"}, "method": {"name": "r²SCAN+rVV10 on a slab, with HSE06 for the band edges that are marked so", "program": "dft", "known_error": "In our tests on ten faces, ionisation energies were on average 0.4 eV off in HSE06 and 0.8 in r²SCAN, and up to 1.1 and 1.7 too low (MgO), and seven faces' affinities 0.3 and 0.4 eV off on average, and up to 0.9 and 1.2; the surface energy is untested."}, "notes": ["The cut breaks 5.3 Cd–Se (2.63 Å) and 2.7 Zn–Se (2.48 Å) bonds per nm², for the two new faces together.", "The slab is bare and stoichiometric. A learned potential (PET-OMat) chose its cut and starting positions, from which r²SCAN+rVV10 relaxed it, with its middle held. A reconstruction may have been missed.", "The remaining notes are on the crystal's structure and ground state.", "The gap in r²SCAN+rVV10 is typically 20 to 30% too narrow, by our tests."], "values": {"surface_energy_J_per_m2": 0.48, "ionisation_energy_eV": 5.93, "electron_affinity_eV": 4.75, "ionisation_energy_hse06_eV": 6.23, "electron_affinity_hse06_eV": 4.52, "gap_at_face_eV": 1.18, "tensile_surface_stress_averaged_over_directions_N_per_m": 0.3, "outer_atoms_move_out_from_slab_middle_A": {"Zn": -0.56, "Se": {"least": 0.07, "greatest": 0.25}, "Cd": -0.48}}, "structure": {"cell": {"a": 4.179, "b": 12.61, "c": 5.976}, "sites": [["Cd", "4d", 0, 0.3367, 0], ["Zn", "2a", 0, 0, 0.0014], ["Se", "2b", 0, 0.5, 0.7237], ["Se", "4d", 0, 0.1586, 0.7676]], "relaxed_in": "r²SCAN+rVV10", "starting_structure": "a calculated one from the Alexandria database", "slab": {"atoms": 48, "thickness_A": 16.7, "surface_cell": {"a": 5.98, "b": 12.61, "gamma": 90.0}}}, "ground_state": {"method": "r²SCAN+rVV10", "program": "dft", "energy_above_hull_meV_per_atom": 8, "magnetic_order": "none"}, "run_times": {"this_property": ["The learned potential PET-OMat, first guess at the structure, which DFT may not use (6 atoms): 10 s on 4 vCPUs (AMD EPYC).", "The learned potential PET-OMat, screening and relaxations of candidate slabs, 3 runs (at most 128 atoms): from 20 s (1 face) to 2.8 min (14 faces) on 16 vCPUs (Intel Xeon), summing to 3.9 min.", "r²SCAN+rVV10 relaxation in a fixed cell, 2 runs (cell with vacuum): 17 s (12 atoms, 12 k-points, 5 steps) and 55 s (30 atoms, 6 k-points, 4 steps) on 4 vCPUs (AMD EPYC).", "r²SCAN+rVV10 relaxation in a fixed cell, 3 runs (cell with vacuum): from 22 s (18 atoms, 12 k-points, 5 steps) to 1.7 min (48 atoms, 6 k-points, 5 steps) on 16 vCPUs (AMD EPYC), summing to 3.1 min.", "r²SCAN+rVV10 relaxation in a fixed cell (30 atoms, 6 k-points, cell with vacuum, 5 steps): 4 s on one H100 GPU.", "r²SCAN+rVV10 single point, 9 runs: from 6 s (6 atoms, 80 k-points) to 69 s (30 atoms, 8 k-points, cell with vacuum) on 4 vCPUs, summing to 3.6 min.", "r²SCAN+rVV10 single point, 4 runs (cell with vacuum): from 15 s (30 atoms, 4 k-points) to 56 s (48 atoms, 8 k-points) on 16 vCPUs (AMD EPYC), summing to 2.5 min.", "r²SCAN+rVV10 single point with band energies, 3 runs (cell with vacuum): from 42 s (18 atoms, 20 k-points, bands at 33 k-points) to 1.7 min (48 atoms, 8 k-points, bands at 18 k-points) on 16 vCPUs (AMD EPYC), summing to 4.2 min.", "r²SCAN+rVV10 single point with band energies, 2 runs (6 atoms, bands at 1 k-point): 6 s (48 k-points) and 9 s (135 k-points) on 4 vCPUs (AMD EPYC).", "HSE06 single point (6 atoms, 135 k-points): 12 s on 16 vCPUs (AMD EPYC).", "HSE06 single point, 3 runs (cell with vacuum): from 92 s (12 atoms, 9 k-points) to 20 min (30 atoms, 4 k-points) on 16 vCPUs (AMD EPYC), summing to 31 min.", "Together these used 12 vCPU-hours and 4 s of an H100.", "These runs were for 3 cuts of its faces together."]}}